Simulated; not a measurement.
{"film": "amorphous InGaZnO₄ of low density (5.53 g/cm³)", "defect": "an oxygen vacancy", "method": "Plane-wave PAW DFT in VASP 6.6.1, with the potentials In_d, Ga_d_GW, Zn, O and H, at 450 eV, in a periodic amorphous cell of about 72 metal atoms, made self-consistent at the one k-point (¼, ¼, ¼). Each run begins with a rough one in PBEsol, which in a charged cell gives a BRMIX warning, as it starts from neutral atoms. Every run is a single point at a structure that r²SCAN relaxed in our DFT code, in a cell that a learned potential had quenched. A defect's structure is a minimum from a search about one site. It needn't be the lowest there, nor its charge the stable one. The cell has one defect for about 100 O, and a uniform background cancels any charge. Its O are matched to the perfect film's by the least movement, which also names any vacant site, and a distance from the defect is from the nearest of that site and its H. r²SCAN and LAK are meta-GGAs, and HSE06 is a screened hybrid. A shift is a core electron's binding energy, as XPS sees it, less its element's mean in the perfect cell. An initial-state shift has no hole, and is that of the depth of r²SCAN's 1s level, for the metals too. A shift with the hole comes from the cost in total energy of taking an electron from one atom's O 1s, In 3d, Ga 2p or Zn 2p shell and out of the cell, while the valence electrons relax, without spin, and the atoms and the other core electrons are held. That cost less the 1s level's depth is set against its mean over eight O, or two atoms of that metal, drawn at random from the perfect cell, and the difference is added to the initial-state shift. A defect's cell is aligned with the perfect one on the levels of the half of the atoms that lie furthest from the defect. The atoms described are any hydroxyl's O, the nearest metal to any H on metal and, where electrons are trapped, the nearby metal or pair of metals whose spheres gain most s electrons in r²SCAN. Beside an H, those must also match the metals that hold the electrons in our DFT code. If that leaves no O or no metal, the most changed one is added, which is that within 4 Å whose 1s level the defect moves most, up or down. In, Ga and Zn count as bonded to O within 2.65, 2.35 and 2.5 Å, and to H within 2.45, 2.2 and 2.25, and H to O within 1.3.", "film's_making": "The film is modelled by 8 cubic, periodic and stoichiometric cells of 168 atoms, with no surface and no hydrogen of their own. A learned potential cooled each from a melt, at 10 K/ps from 1,900 to 700 K, in a swollen box that it then released, which left it less dense, with wider voids. r²SCAN relaxed the cells to zero pressure, though a cube keeps a shear stress of about 1 GPa, and aged them: it put a vacancy (neutral, and +2) or a proton at each O, or a hydride beside each metal atom, relaxed, undid that and relaxed again, and kept any form that was over 0.04 eV lower with no O–O or metal–metal bond. A wider search can still find lower ones. A sputtered or ALD film isn't made so, and its structure may differ.", "known_errors": "An initial-state shift can have the wrong sign beside a defect: in our first 450 or so defects, r²SCAN's hole added 0.4 to 1.0 eV at a hydroxyl, and took 0.3 to 1.0 eV from a metal with trapped electrons, 0.2 ± 0.1 from a hydride's metal and 0.1 ± 0.2 from an O beside a vacancy. Beside a charged defect that was alone, with no free carriers, the shifts would be roughly 0.2 eV higher for each positive charge and lower for each negative one, which can be 100% of them, and that isn't added. The few drawn atoms leave the zero of the shifts with a hole unsure by about 0.04 eV, or 8% of a shift of 0.5 eV. In five defects' cells, a cutoff of 600 eV or four k-points moved r²SCAN's shifts by at most 0.01 eV, or 2% of their mean size. Between gases, such shifts were within about 5% of those of PySCF with all electrons, though each metal had only two or three gases. No larger cell was tried, and no second code has repeated a film.", "lab_check": "Against hydroxyls' measured O 1s shifts in eight crystalline hydroxides and oxyhydroxides, r²SCAN's were 14% (0.16 eV) off on average, mostly too small, which passes our bar of 25%. LAK's and HSE06's were 12% off. In amorphous InGaZnO₄, ZnGa₂O₄ and ZnAl₂O₄, seven separations of O 1s from a metal's line, less the same in that metal's own oxide, were 92% (0.23 eV) off in r²SCAN, which misses that bar, though the sources themselves scatter by 0.1 to 0.3 eV. The shifts of metal–metal bonds in GaSe and InSe had the right sign and were 33% too small, but are too few for a test. No shift at a vacancy or a hydride was checked.", "series": "XPS shifts: oxygen vacancies in amorphous InGaZnO₄ of low density (5.53 g/cm³)", "cell": {"name": "cell 5, site 166", "atoms_with_no_defect": "In24 Ga24 Zn24 O96", "side_Å": 13.09, "film's_density_g/cm³": 5.53}, "charge": "0", "metals_about_the_vacant_site_in_the_perfect_film": "GaZn3", "atoms_within_4_Å_of_the_defect_or_described_below,_by_their_numbers_in_this_cell,_xyz_in_Å": "the vacant site: 0.00 0.00 0.00; Zn 57: -0.87 1.47 0.37; Ga 43: 0.59 -0.04 1.72; Zn 59: 0.93 1.20 -1.65; O 120: 2.52 0.49 1.08; O 97: 0.17 -0.09 -2.84; O 145: -1.24 -0.72 2.48; O 79: -2.83 0.95 0.48; O 116: 0.33 1.38 2.91; Zn 69: -2.87 -0.69 1.39; O 157: 1.62 -1.41 2.55; O 163: 2.00 2.66 -0.80; Zn 52: -0.33 -3.12 -1.44; O 141: 0.09 -3.51 0.36; O 136: -1.08 3.37 0.24; O 112: 1.53 -2.64 -1.86; O 110: 2.62 0.38 -2.53; Zn 62: 2.00 -3.14 -0.04; Ga 36: 1.67 -1.29 -3.08; O 144: -2.54 1.32 -2.44; Zn 53: -1.66 -0.27 -3.38; Ga 37: 3.00 2.22 0.69; O 77: -1.62 -2.35 -2.66; Ga 39: 3.33 -1.04 1.80", "about_this_form": ["In r²SCAN this form's highest filled level lies 0.3 to 0.7 eV under the conduction edge. "], "atoms": [{"line": "O 1s of atom 116", "is": "the most changed O within 4 Å", "neighbours_(and_how_many_O_each_metal_has)": "Ga at 1.87 Å (4 O), Zn at 1.89 Å (4 O), In at 2.06 Å (5 O)", "from_the_defect_Å": 3.23, "in_the_perfect_film": "Ga at 1.91 Å (5 O), Zn at 1.97 Å (4 O), Zn at 2.13 Å (4 O), In at 2.15 Å (5 O)", "moved_from_there_Å": 0.47, "initial-state_shift_in_r²SCAN_eV": -0.45, "of_which_the_change_from_the_perfect_film_eV": -0.77, "shift_with_the_hole_eV": {"r²SCAN": -0.72, "LAK": -0.74, "HSE06": -0.78}}, {"line": "Zn 2p of atom 57", "is": "a metal with a share of the trapped electrons", "neighbours": "O at 1.91 and 2.03 Å; nearest metal Ga at 2.50 Å", "from_the_defect_Å": 1.75, "in_the_perfect_film": "O at 1.86, 1.99, 2.03 and 2.13 Å; nearest metal Ga at 2.71 Å", "moved_from_there_Å": 0.37, "s_electrons_gained_in_r²SCAN": 0.14, "initial-state_shift_in_r²SCAN_eV": 0.95, "of_which_the_change_from_the_perfect_film_eV": 0.51, "shift_with_the_hole_eV": {"r²SCAN": 0.11, "LAK": 0.09, "HSE06": 0.05}}, {"line": "Ga 2p of atom 43", "is": "a metal with a share of the trapped electrons", "neighbours": "O at 1.87, 1.91, 2.09 and 2.10 Å; nearest metal Zn at 2.50 Å", "from_the_defect_Å": 1.81, "in_the_perfect_film": "O at 1.86, 1.91, 1.91, 2.06 and 2.07 Å; nearest metal Zn at 2.71 Å", "moved_from_there_Å": 0.2, "s_electrons_gained_in_r²SCAN": 0.06, "initial-state_shift_in_r²SCAN_eV": -0.03, "of_which_the_change_from_the_perfect_film_eV": -0.19, "shift_with_the_hole_eV": {"r²SCAN": -0.71, "LAK": -0.71, "HSE06": -0.78}}], "other_atoms_within_4_Å": {"columns": "the atom (and its neighbours), its distance from the defect in Å, its initial-state shift in r²SCAN, and the change in that from the perfect film, in eV", "rows": ["Zn 59 (4 O, was 5 O) 2.25 0.49 0.35", "O 120 (Ga3) 2.78 -0.13 -0.02", "O 97 (GaZn2, was GaZn3) 2.85 -0.75 -0.03", "O 145 (InGaZn2) 2.87 -0.21 -0.22", "O 79 (InGaZn2) 3.02 0.62 -0.14", "Zn 69 (3 O) 3.27 0.87 -0.24", "O 157 (Ga2Zn) 3.34 -0.01 -0.14", "O 163 (InGaZn) 3.42 0.15 -0.01", "Zn 52 (4 O) 3.45 -0.07 -0.04", "O 141 (InZn2) 3.53 -0.52 0.19", "O 136 (In2Zn) 3.54 -0.39 -0.11", "O 112 (GaZn2, was GaZn3) 3.57 -0.83 -0.36", "O 110 (InGa2Zn) 3.66 0.01 -0.14", "Zn 62 (4 O) 3.72 -0.25 -0.01", "Ga 36 (5 O) 3.73 -0.46 -0.11", "O 144 (Ga2Zn) 3.76 0.26 -0.05", "Zn 53 (5 O) 3.77 -0.25 0.04", "Ga 37 (4 O) 3.79 -0.06 -0.06", "O 77 (InZn3) 3.90 0.42 0.00", "Ga 39 (4 O) 3.92 -0.06 -0.09"]}, "initial-state_shifts_in_r²SCAN_of_the_cell's_95_O": {"mean_change_from_the_perfect_film_of_the_13_within_4_Å_eV": -0.14, "greatest_eV": {"here": 0.91, "at_the_same_sites_in_the_perfect_film": 0.98}, "number_over_+0.8_eV": {"here": 3, "at_the_same_sites_in_the_perfect_film": 4}}, "mean_seconds_for_one_hole_on_16_vCPUs,_with_the_last_two_starting_from_r²SCAN's_orbitals": {"the start in PBEsol": 265, "r²SCAN": 442, "LAK": 450, "HSE06": 2871}, "run_times": ["r²SCAN ground state, with core levels and field gradients, in VASP, 2 runs (167 to 168 atoms): 653 to 702 s each on 16 vCPUs (AMD EPYC, Intel Xeon).", "single points with a core hole in r²SCAN, then LAK, then HSE06, in VASP, 3 runs (167 atoms): 3,226 to 5,169 s each on 16 vCPUs (AMD EPYC, Intel Xeon).", "LAK ground state, with core levels and field gradients, in VASP (167 atoms): 916 s on 16 vCPUs (AMD EPYC).", "HSE06 ground state, with core levels and field gradients, in VASP (167 atoms): 3,640 s on 16 vCPUs (AMD EPYC)."]}